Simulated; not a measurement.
{"material": "amorphous Si₀.₉Y₀.₁O₁.₉₅ on monolayer WS₂", "family": "amorphous insulators on monolayer channels", "design": {"channel": "WS2", "host": "Si", "guest": "Y", "share": 0.1, "nitrogen": 0}, "what": "one periodic stack of amorphous Si₀.₉Y₀.₁O₁.₉₅ and monolayer WS₂, with two interfaces", "formula": "W12Y4H8O86S24Si38", "method": "A stack is periodic, with one perfect trigonal prismatic sheet of 12 formula units between the two faces of a film of the insulator. The film was melted and quenched alone by the learned potential PET-MAD, with every mass set to 25 u, and four hydrogens on each face, which extra anions balance (two H₂O in an oxide). Restraints kept it within 21 Å, the anions apart, and each hydrogen on an anion near its face. That potential, with D3's dispersion, laid the sheet on the film and set the stack's height. Then r²SCAN+rVV10 relaxed its atoms for up to about eight steps at Γ, and r²SCAN at one other k-point lined up the sheet and the film's middle by the potentials at their atoms. The insulator's edges are medians over 6 cells of the glass alone, which PET-MAD quenched and r²SCAN relaxed. They are from PBE0 with 1/ε∞ of exact exchange, in one snapshot of PET-MAD's zero-point and 300 K vibrations. The sheet is cut from the 2H crystal, as r²SCAN+rVV10 relaxes that. Its edges are the free sheet's in HSE06, each moved as spin–orbit coupling moves r²SCAN's. The code is our DFT code, but for the crystal, the spin–orbit shifts and the glass's ε∞, which are VASP's.", "check_against_measurements": {"summary": "This method failed its check, against 20 barriers for holes by photoemission on MoS₂ and WS₂ of one or more layers. A change of insulator was 1.31 eV off (root mean square), where 0.5 was allowed and predicting no change gives 1.28. The values were 1.0 eV off, and the worst, one each of TiO₂ and ZnO, 2.5 eV. Three changes of channel on silica were 0.95 eV off, against 0.57. Six conduction edges by internal photoemission were from 0.4 eV too low to 1.4 eV too high. These figures are from before hydrogen was tethered to the anions in the melt. The channel's gap, which the barrier for electrons subtracts, is unchecked, as are the density, the permittivity and the bonds.", "properties": {}}, "caveats": ["The barriers rest on the dipoles of the film's faces, which the potential and the assumed amount of hydrogen set, and the standard errors leave that out. The potential feels no long-range field, and nothing keeps a film unpolarised. So a stack's barriers are for the film's middle, between faces whose own can differ by 2 eV. An insulator that is grown on a sheet may meet it quite differently, and its screening of the sheet's gap isn't included.", "A stack has a gap if r²SCAN gives it over 0.3 eV at its one k-point. The others are averaged in, and the mean is unsound if they are the majority.", "By our own rule, a cell is partly crystallised if its cations' strongest Bragg peak is over half a perfect crystal's. Glassy ones have 0.15 to 0.4 of it, and some lie between.", "The hybrid's gaps of these glasses can miss those of real films by about 2 eV either way. Silica's is 9.9 eV against a measured 8.9 (Afanas'ev and Stesmans, 2000).", "The quick quench leaves defects in some films, such as molecules of water, or silicon with under four anions."], "against_photoemission": "This very pair wasn't compared. In the check's SiO₂ on monolayer WS₂, the barrier for holes is 0.97 eV above one group's measured value. In the check's SiO₂ on multilayer WS₂, the insulator's conduction edge over the channel's valence edge is 0.59 eV above one group's measured value, and the barrier for holes is 0.85 eV above one group's measured value. This design may miss by another amount.", "this_stack": {"electron_barrier_ev": 1.177, "hole_barrier_ev": 5.602, "r2scan_gap_at_one_k_point_ev": 2.475}, "mean_of_all_stacks": {"electron_barrier_ev": 2.53, "hole_barrier_ev": 4.235, "percent_with_a_gap": 100.0}, "partly_crystallised": false, "strongest_bragg_peak_of_the_cations": 0.179, "closest_pair_across_without_hydrogen": {"atoms": "S–O", "angstrom": 2.83}, "hydrogens_on_no_anion": 0, "oxygens_with_two_or_more_hydrogens": 1, "silicons_with_under_four_anions": 0, "quench_ps": 13.8, "structure_from_learned_potential": {"lattice_angstrom": [[10.97, 0.0, 0.0], [-5.485, 9.5, 0.0], [0.0, 0.0, 28.359]], "sites_fractional": [["W", 0.1738, 0.686, 0.0489], ["S", 0.8398, 0.3527, 0.9955], ["S", 0.8407, 0.3526, 0.1051], ["W", 0.3401, 0.0181, 0.0496], ["S", 0.0055, 0.6844, 0.9944], ["S", 0.0078, 0.6854, 0.1047], ["W", 0.1745, 0.1854, 0.0502], ["S", 0.841, 0.8534, 0.9945], ["S", 0.8404, 0.852, 0.1048], ["W", 0.3408, 0.519, 0.0492], ["S", 0.0086, 0.1851, 0.9956], ["S", 0.0077, 0.1865, 0.105], ["W", 0.5066, 0.8514, 0.0497], ["S", 0.1731, 0.5175, 0.9941], ["S", 0.1746, 0.5208, 0.1034], ["W", 0.507, 0.3523, 0.0499], ["S", 0.1731, 0.0188, 0.9949], ["S", 0.1737, 0.0184, 0.1049], ["W", 0.6741, 0.6858, 0.0494], ["S", 0.3401, 0.3512, 0.9948], ["S", 0.3409, 0.3536, 0.1049], ["W", 0.8409, 0.0186, 0.0501], ["S", 0.5072, 0.6855, 0.9942], ["S", 0.5069, 0.6848, 0.1045], ["W", 0.6738, 0.1856, 0.0502], ["S", 0.3412, 0.8526, 0.9942], ["S", 0.3398, 0.8515, 0.1045], ["W", 0.84, 0.5191, 0.0501], ["S", 0.508, 0.1859, 0.9949], ["S", 0.5065, 0.1853, 0.1047], ["W", 0.0068, 0.8516, 0.0497], ["S", 0.6736, 0.518, 0.9946], ["S", 0.6733, 0.5197, 0.1046], ["W", 0.007, 0.3522, 0.0495], ["S", 0.6739, 0.0187, 0.9956], ["S", 0.6738, 0.0187, 0.1051], ["O", 0.6005, 0.36, 0.2006], ["O", 0.3154, 0.6664, 0.8148], ["Si", 0.7755, 0.2769, 0.3775], ["Si", 0.3685, 0.5051, 0.5738], ["Si", 0.9273, 0.2429, 0.5519], ["Si", 0.5645, 0.453, 0.6971], ["O", 0.1162, 0.6349, 0.3437], ["O", 0.3873, 0.4676, 0.8145], ["O", 0.9948, 0.3093, 0.5004], ["Si", 0.0079, 0.5825, 0.3869], ["Si", 0.5747, 0.7198, 0.7013], ["Si", 0.1188, 0.7087, 0.2921], ["O", 0.0267, 0.3979, 0.8576], ["Si", 0.7704, 0.1547, 0.7765], ["O", 0.1215, 0.1259, 0.6213], ["O", 0.3414, 0.846, 0.6196], ["Y", 0.8194, 0.7695, 0.2926], ["O", 0.3563, 0.2102, 0.7947], ["Si", 0.6337, 0.4229, 0.2543], ["Si", 0.3105, 0.9354, 0.5832], ["O", 0.3703, 0.6498, 0.5838], ["O", 0.7072, 0.5973, 0.4907], ["O", 0.546, 0.9437, 0.2961], ["Si", 0.8705, 0.8818, 0.737], ["O", 0.9427, 0.5665, 0.7761], ["O", 0.6662, 0.4106, 0.553], ["O", 0.0996, 0.0054, 0.3993], ["O", 0.0817, 0.7658, 0.8716], ["O", 0.8561, 0.446, 0.3692], ["O", 0.726, 0.8156, 0.5295], ["O", 0.8014, 0.2749, 0.5631], ["O", 0.8253, 0.403, 0.4824], ["O", 0.5214, 0.0895, 0.6849], ["O", 0.9033, 0.7554, 0.7296], ["O", 0.4007, 0.0047, 0.7674], ["O", 0.7975, 0.9583, 0.2895], ["Si", 0.2945, 0.3006, 0.5008], ["O", 0.9956, 0.7169, 0.405], ["Si", 0.5505, 0.0736, 0.7413], ["O", 0.2762, 0.8366, 0.2825], ["O", 0.8406, 0.8188, 0.3739], ["O", 0.8579, 0.2025, 0.9173], ["O", 0.1709, 0.2759, 0.7663], ["O", 0.7349, 0.161, 0.2323], ["O", 0.8393, 0.8884, 0.7936], ["Si", 0.205, 0.0836, 0.5859], ["O", 0.5283, 0.5415, 0.5647], ["O", 0.7666, 0.1842, 0.327], ["O", 0.0538, 0.5166, 0.4313], ["O", 0.9756, 0.3361, 0.2735], ["Si", 0.4254, 0.1563, 0.6693], ["O", 0.9129, 0.222, 0.746], ["Y", 0.0982, 0.6011, 0.8282], ["Si", 0.943, 0.2317, 0.8665], ["O", 0.3571, 0.0951, 0.6128], ["O", 0.2494, 0.1723, 0.5387], ["O", 0.2581, 0.4878, 0.284], ["O", 0.0976, 0.5955, 0.2515], ["O", 0.1418, 0.9555, 0.7864], ["Si", 0.0419, 0.2021, 0.7302], ["O", 0.0439, 0.3091, 0.5922], ["O", 0.3819, 0.9466, 0.5335], ["O", 0.0305, 0.1496, 0.8651], ["O", 0.9109, 0.8472, 0.4628], ["O", 0.7344, 0.8469, 0.7049], ["O", 0.6461, 0.7575, 0.4393], ["O", 0.3921, 0.004, 0.3533], ["Si", 0.4151, 0.9731, 0.299], ["Y", 0.0402, 0.9548, 0.8523], ["Si", 0.3371, 0.3417, 0.7775], ["O", 0.3011, 0.3987, 0.6182], ["O", 0.5821, 0.1856, 0.5042], ["O", 0.6451, 0.0008, 0.7535], ["O", 0.5821, 0.7246, 0.8369], ["Si", 0.59, 0.4819, 0.5251], ["Si", 0.4396, 0.6363, 0.8052], ["O", 0.6938, 0.5886, 0.2539], ["Si", 0.9423, 0.3722, 0.4583], ["O", 0.8576, 0.0738, 0.5536], ["O", 0.0064, 0.7605, 0.2924], ["O", 0.5172, 0.3221, 0.6597], ["O", 0.6779, 0.9366, 0.3724], ["Si", 0.7396, 0.7497, 0.8298], ["O", 0.2968, 0.1034, 0.7065], ["O", 0.4283, 0.3964, 0.7302], ["Si", 0.455, 0.0899, 0.401], ["O", 0.2558, 0.2745, 0.364], ["Si", 0.2884, 0.0609, 0.7645], ["O", 0.6009, 0.9016, 0.5913], ["Si", 0.6987, 0.9961, 0.3184], ["O", 0.9923, 0.0382, 0.7214], ["Si", 0.4539, 0.7891, 0.6162], ["Si", 0.72, 0.3192, 0.5257], ["O", 0.8645, 0.2501, 0.4177], ["Si", 0.1272, 0.4637, 0.2532], ["O", 0.8055, 0.1499, 0.8302], ["Si", 0.8286, 0.603, 0.7582], ["Si", 0.2266, 0.1698, 0.4062], ["O", 0.2772, 0.4234, 0.527], ["O", 0.5789, 0.5927, 0.6724], ["O", 0.5874, 0.6652, 0.3469], ["Si", 0.7494, 0.7574, 0.4805], ["O", 0.6155, 0.216, 0.3923], ["O", 0.0964, 0.2907, 0.6815], ["O", 0.4956, 0.6696, 0.7505], ["O", 0.1544, 0.9179, 0.576], ["O", 0.1469, 0.4175, 0.2004], ["O", 0.456, 0.1057, 0.2648], ["O", 0.1996, 0.2356, 0.4549], ["O", 0.2524, 0.1404, 0.8889], ["O", 0.7347, 0.6181, 0.801], ["O", 0.7094, 0.4875, 0.7218], ["O", 0.4946, 0.349, 0.2874], ["O", 0.462, 0.37, 0.4919], ["O", 0.8325, 0.7955, 0.8762], ["Si", 0.1392, 0.283, 0.6293], ["O", 0.6714, 0.2253, 0.7637], ["Si", 0.6757, 0.7892, 0.3836], ["Si", 0.7012, 0.9413, 0.5456], ["O", 0.3651, 0.1583, 0.419], ["O", 0.6222, 0.9707, 0.5028], ["Si", 0.9714, 0.8502, 0.4102], ["Y", 0.3985, 0.4528, 0.3229], ["O", 0.482, 0.7655, 0.669], ["O", 0.4498, 0.9834, 0.442], ["O", 0.7539, 0.3864, 0.2762], ["Si", 0.8115, 0.2788, 0.2724], ["Si", 0.5086, 0.0199, 0.4948], ["H", 0.4518, 0.1891, 0.2773], ["H", 0.0688, 0.389, 0.1793], ["H", 0.5231, 0.2657, 0.1969], ["H", 0.6359, 0.1309, 0.2288], ["H", 0.7806, 0.1076, 0.9194], ["H", 0.202, 0.1939, 0.8859], ["H", 0.0166, 0.7234, 0.8975], ["H", 0.3268, 0.181, 0.8655]]}, "structure_after_r2scan": {"lattice_angstrom": [[10.97, 0.0, 0.0], [-5.485, 9.5, 0.0], [0.0, 0.0, 28.359]], "sites_fractional": [["W", 0.1717, 0.7011, 0.0515], ["S", 0.8385, 0.3679, 0.9969], ["S", 0.8387, 0.3673, 0.1077], ["W", 0.338, 0.033, 0.0518], ["S", 0.0038, 0.7006, 0.9967], ["S", 0.0054, 0.7003, 0.1074], ["W", 0.1727, 0.2006, 0.053], ["S", 0.8387, 0.868, 0.9969], ["S", 0.8379, 0.8667, 0.1078], ["W", 0.3387, 0.5338, 0.0519], ["S", 0.0075, 0.2003, 0.9977], ["S", 0.0053, 0.2008, 0.1079], ["W", 0.5043, 0.8664, 0.0521], ["S", 0.1714, 0.5334, 0.9963], ["S", 0.1725, 0.536, 0.1064], ["W", 0.5054, 0.3675, 0.0521], ["S", 0.1705, 0.0333, 0.9972], ["S", 0.1722, 0.0329, 0.1078], ["W", 0.6718, 0.7007, 0.052], ["S", 0.3381, 0.3663, 0.9969], ["S", 0.3398, 0.3684, 0.1078], ["W", 0.839, 0.034, 0.0526], ["S", 0.5052, 0.7004, 0.9966], ["S", 0.5047, 0.7001, 0.1074], ["W", 0.6722, 0.2009, 0.0522], ["S", 0.3387, 0.8673, 0.9962], ["S", 0.3377, 0.8665, 0.1073], ["W", 0.838, 0.5336, 0.0523], ["S", 0.5054, 0.2006, 0.9967], ["S", 0.504, 0.1992, 0.1069], ["W", 0.0045, 0.867, 0.0525], ["S", 0.6719, 0.534, 0.9967], ["S", 0.6717, 0.5345, 0.1074], ["W", 0.005, 0.3671, 0.052], ["S", 0.6715, 0.0331, 0.9975], ["S", 0.6711, 0.0334, 0.1076], ["O", 0.6093, 0.347, 0.2037], ["O", 0.3151, 0.6589, 0.8119], ["Si", 0.7733, 0.2723, 0.3775], ["Si", 0.3675, 0.5008, 0.5727], ["Si", 0.9266, 0.2405, 0.5522], ["Si", 0.5629, 0.4475, 0.696], ["O", 0.1124, 0.6273, 0.3433], ["O", 0.3901, 0.462, 0.8128], ["O", 0.9927, 0.3051, 0.5003], ["Si", 0.0055, 0.5776, 0.3867], ["Si", 0.5757, 0.7144, 0.6999], ["Si", 0.117, 0.7019, 0.2917], ["O", 0.0283, 0.3901, 0.8529], ["Si", 0.7696, 0.1463, 0.7761], ["O", 0.1217, 0.1225, 0.6196], ["O", 0.3395, 0.8399, 0.6193], ["Y", 0.8241, 0.7731, 0.2888], ["O", 0.3594, 0.2053, 0.7927], ["Si", 0.6373, 0.4197, 0.2555], ["Si", 0.3096, 0.9301, 0.5832], ["O", 0.3681, 0.645, 0.5826], ["O", 0.7078, 0.5959, 0.4894], ["O", 0.5458, 0.9426, 0.2959], ["Si", 0.87, 0.8765, 0.7352], ["O", 0.9427, 0.5616, 0.7743], ["O", 0.6657, 0.4095, 0.552], ["O", 0.1002, 0.0021, 0.3975], ["O", 0.0817, 0.7593, 0.8694], ["O", 0.8523, 0.4417, 0.3701], ["O", 0.7289, 0.8147, 0.5283], ["O", 0.8016, 0.2739, 0.5633], ["O", 0.8239, 0.3992, 0.482], ["O", 0.5235, 0.0846, 0.684], ["O", 0.9003, 0.7484, 0.7276], ["O", 0.4001, 0.998, 0.7661], ["O", 0.7986, 0.9595, 0.2893], ["Si", 0.295, 0.2964, 0.5], ["O", 0.9952, 0.7136, 0.4044], ["Si", 0.5508, 0.0669, 0.7406], ["O", 0.2759, 0.8272, 0.2829], ["O", 0.8415, 0.8171, 0.3719], ["O", 0.8625, 0.2064, 0.9159], ["O", 0.17, 0.2676, 0.7661], ["O", 0.7428, 0.1628, 0.2324], ["O", 0.8371, 0.8834, 0.7913], ["Si", 0.2068, 0.0804, 0.5851], ["O", 0.5279, 0.5404, 0.5628], ["O", 0.7654, 0.1815, 0.327], ["O", 0.0524, 0.5123, 0.4311], ["O", 0.9789, 0.334, 0.2771], ["Si", 0.4279, 0.152, 0.6688], ["O", 0.9109, 0.2129, 0.7447], ["Y", 0.0983, 0.5946, 0.8268], ["Si", 0.9441, 0.2253, 0.8653], ["O", 0.3583, 0.0903, 0.6122], ["O", 0.2553, 0.1694, 0.5381], ["O", 0.2596, 0.4898, 0.2863], ["O", 0.0945, 0.5886, 0.2511], ["O", 0.1402, 0.9513, 0.7843], ["Si", 0.0418, 0.1955, 0.7296], ["O", 0.0447, 0.307, 0.592], ["O", 0.3828, 0.9421, 0.5337], ["O", 0.0309, 0.1425, 0.8638], ["O", 0.9119, 0.8457, 0.4611], ["O", 0.7349, 0.8429, 0.7023], ["O", 0.6482, 0.7565, 0.4379], ["O", 0.3895, 0.9959, 0.3538], ["Si", 0.412, 0.9675, 0.2991], ["Y", 0.0427, 0.95, 0.8518], ["Si", 0.337, 0.335, 0.7762], ["O", 0.3022, 0.3945, 0.6171], ["O", 0.5814, 0.1821, 0.5047], ["O", 0.6438, 0.9927, 0.7528], ["O", 0.5821, 0.7196, 0.8357], ["Si", 0.5901, 0.4804, 0.5236], ["Si", 0.4409, 0.6302, 0.8038], ["O", 0.6962, 0.5857, 0.2546], ["Si", 0.9406, 0.3679, 0.4581], ["O", 0.8565, 0.0715, 0.5542], ["O", 0.0069, 0.7568, 0.2928], ["O", 0.5185, 0.3172, 0.6583], ["O", 0.6789, 0.9361, 0.3719], ["Si", 0.7404, 0.7469, 0.8286], ["O", 0.2978, 0.098, 0.7051], ["O", 0.4232, 0.3892, 0.7275], ["Si", 0.4531, 0.0836, 0.401], ["O", 0.2595, 0.2732, 0.364], ["Si", 0.2886, 0.0552, 0.7632], ["O", 0.5992, 0.8955, 0.5907], ["Si", 0.6982, 0.9954, 0.3179], ["O", 0.9926, 0.0324, 0.7192], ["Si", 0.4521, 0.7831, 0.6157], ["Si", 0.7195, 0.3166, 0.5257], ["O", 0.8624, 0.2454, 0.4177], ["Si", 0.1283, 0.4594, 0.2544], ["O", 0.8049, 0.14, 0.8295], ["Si", 0.8275, 0.5978, 0.7572], ["Si", 0.2271, 0.1659, 0.4056], ["O", 0.2757, 0.4182, 0.5261], ["O", 0.5789, 0.5871, 0.6706], ["O", 0.5871, 0.6648, 0.3459], ["Si", 0.7509, 0.7561, 0.4792], ["O", 0.6133, 0.2102, 0.3924], ["O", 0.099, 0.2867, 0.6813], ["O", 0.4995, 0.6633, 0.7493], ["O", 0.1549, 0.9146, 0.5752], ["O", 0.1505, 0.4076, 0.2034], ["O", 0.4448, 0.0981, 0.2654], ["O", 0.1982, 0.2293, 0.4545], ["O", 0.256, 0.1315, 0.8886], ["O", 0.7351, 0.6148, 0.7998], ["O", 0.7059, 0.4805, 0.7217], ["O", 0.4981, 0.3476, 0.2884], ["O", 0.4626, 0.3689, 0.4901], ["O", 0.8346, 0.7944, 0.8745], ["Si", 0.1401, 0.2795, 0.6289], ["O", 0.6715, 0.2181, 0.7633], ["Si", 0.6775, 0.7886, 0.3822], ["Si", 0.7015, 0.9379, 0.5454], ["O", 0.3635, 0.152, 0.4193], ["O", 0.6238, 0.9688, 0.5025], ["Si", 0.9715, 0.8475, 0.4084], ["Y", 0.4022, 0.4531, 0.3228], ["O", 0.4801, 0.7583, 0.6683], ["O", 0.4496, 0.9791, 0.4424], ["O", 0.7596, 0.3875, 0.2779], ["Si", 0.8158, 0.2793, 0.2728], ["Si", 0.509, 0.0166, 0.4951], ["H", 0.4456, 0.1835, 0.2776], ["H", 0.0783, 0.3786, 0.1799], ["H", 0.5141, 0.282, 0.1944], ["H", 0.6517, 0.1451, 0.2216], ["H", 0.7815, 0.1141, 0.9195], ["H", 0.2133, 0.1917, 0.8867], ["H", 0.0219, 0.7196, 0.8967], ["H", 0.3374, 0.1745, 0.8681]]}, "definitions": "The barrier for holes is the channel's valence edge less the insulator's, and that for electrons is the insulator's conduction edge less the channel's. By our own rule, the glass's valence edge passes over one filled level for every 20 anions, which in oxides usually puts it 0.2 to 0.7 eV under the highest, and with nitrogen can put it further. Its conduction edge passes over up to as many empty levels that are spread over fewer than ten atoms.", "run_times": ["r²SCAN and HSE06 on the channel in our DFT code, 2 runs (3 to 12 atoms): 22 to 28 s each on 16 vCPUs (AMD EPYC, Intel Xeon).", "melt, quench and vibrations of the glass with PET-MAD, 6 runs (115 atoms): 2,351 to 2,452 s each on 4 vCPUs (AMD EPYC).", "r²SCAN relaxation of the glass in our DFT code, 6 runs (115 atoms): 103 to 440 s each on 16 vCPUs (AMD EPYC).", "levels of the glass in our DFT code, once with HSE06 and twice with dielectric-dependent PBE0, 6 runs (115 atoms): 226 to 365 s each on 16 vCPUs (AMD EPYC).", "melt and quench of the film with PET-MAD, 16 runs (136 atoms): 874 to 1,687 s each on 4 vCPUs (AMD EPYC, Intel Xeon).", "relaxation of the sheet on the film with PET-MAD and D3, 16 runs (172 atoms): 528 to 1,140 s each on 4 vCPUs (AMD EPYC).", "r²SCAN+rVV10 relaxation of the stack in our DFT code, 16 runs (172 atoms): 67 to 149 s each on 16 vCPUs (AMD EPYC, Intel Xeon)."]}